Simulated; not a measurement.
{"formula": "Mo2Br8Cl", "space_group": "C2/m", "property": "band gap", "method": {"name": "HSE06, without phonons or spin–orbit coupling", "program": "dft", "known_error": "In our one test on a magnet of a 4d or 5d metal HSE06's gap was about 2 eV wider than the measured one, and in 44 magnetic insulators of 3d metals it missed by 0.7 eV on average."}, "notes": ["Whether the gap is direct is judged in the zone of the magnetic cell, which is twice as large as the crystal's primitive cell and folds its bands.", "An atomic sphere holds only a third to three quarters of a 4d or 5d ion's spin.", "The remaining notes are on the crystal's structure and ground state.", "r²SCAN+U+rVV10 can choose the wrong magnetic order, or give one to a crystal that really has none."], "caution": "The crystal's structure or ground state is in some doubt; see the notes after the results.", "values": {"band_gap_eV": 0.39, "gap_type": "direct", "least_direct_gap_eV": 0.39, "sizes_of_the_largest_moments_within_atomic_spheres_μB": {"Mo": 1.22}}, "structure": {"cell": {"a": 8.14, "b": 11.297, "c": 8.057, "beta": 90}, "sites": [["Mo", "4i", 0.1093, 0, 0.2885], ["Br", "4i", 0.2068, 0, 0.5888], ["Br", "4i", 0.3907, 0, 0.1929], ["Br", "8j", 0.0627, 0.2149, 0.2918], ["Cl", "2a", 0, 0, 0]], "relaxed_in": "r²SCAN+U+rVV10 (U = 2.7 eV on Mo)", "starting_structure": "a calculated one from the Alexandria database"}, "ground_state": {"method": "r²SCAN+U+rVV10", "program": "dft", "energy_above_hull_meV_per_atom": 175, "band_gap_eV": 0.15, "magnetic_order": "antiferromagnetic"}, "notes_on_the_results": {"notes": ["The remaining notes are on the crystal's structure and ground state.", "A U works against bonds between atoms of Mo or W, and favours moments in their place. In this crystal, atoms of Mo or W have moments, and their polyhedra share edges or faces. Not all such neighbours really bond. But if these do, their moments, their couplings and the gap may be false, and a form with shorter bonds may be more stable.", "The gap in r²SCAN+U+rVV10 may be too narrow, but a U on Mo or W can also open a gap in a crystal that is really a metal."]}, "run_times": {"this_property": ["HSE06 single point with band energies, 3 runs (22 atoms, 12 k-points, spin-polarised): from 36 s to 57 s (both of those: bands at 3 k-points) on 32 vCPUs (Intel Xeon), summing to 2.4 min.", "PBEsol+U single point, 4 runs (22 atoms, 9 k-points, spin-polarised): 17 to 27 s each on 4 vCPUs (Intel Xeon), summing to 85 s.", "PBEsol+U search for the lowest filling of the orbitals (22 atoms, 9 k-points, spin-polarised, light settings): 1.8 min on 4 vCPUs (Intel Xeon).", "Together these used 88 vCPU-minutes."]}}